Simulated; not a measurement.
{"formula": "CaMn2(PO4)2", "space_group": "C2/c", "property": "band gap", "method": {"name": "HSE06, without phonons or spin–orbit coupling", "program": "dft"}, "notes": ["The least direct gap is taken within one spin.", "Excitations within a partly filled d shell can absorb light far below this gap.", "Coordinates of k are in the reciprocal axes of the conventional cell.", "The remaining notes are on the crystal's structure and ground state.", "r²SCAN+U can choose the wrong magnetic order, or give one to a crystal that really has none."], "structure": {"cell": {"a": 16.468, "b": 5.129, "c": 17.589, "beta": 116.47}, "sites": [["Ca", "8f", 0.2366, 0.0922, 0.1542], ["Mn", "4a", 0, 0, 0], ["Mn", "4e", 0, 0.692, 0.25], ["Mn", "8f", 0.1201, 0.4461, 0.9603], ["P", "8f", 0.0968, 0.4683, 0.6315], ["P", "8f", 0.1592, 0.0436, 0.3904], ["O", "8f", 0.0121, 0.4737, 0.6479], ["O", "8f", 0.0781, 0.3389, 0.0571], ["O", "8f", 0.1062, 0.0185, 0.9422], ["O", "8f", 0.1094, 0.1939, 0.603], ["O", "8f", 0.1162, 0.095, 0.8037], ["O", "8f", 0.1657, 0.3414, 0.3829], ["O", "8f", 0.182, 0.4423, 0.2087], ["O", "8f", 0.2451, 0.424, 0.0645]], "relaxed_in": "r²SCAN+U (U = 1.7 eV on Mn)", "starting_structure": "a calculated one from the Materials Project"}, "values": {"band_gap_eV": 4.88, "gap_type": "between opposite spins", "valence_top_at": "zone-boundary point k = (1, 0, 0)", "conduction_bottom_at": "Γ", "least_direct_gap_eV": 5.03, "least_direct_gap_at": "Γ", "sizes_of_the_largest_moments_within_atomic_spheres_μB": {"Mn": 4.26}}, "ground_state": {"method": "r²SCAN+U", "program": "dft", "energy_above_hull_meV_per_atom": 5, "band_gap_eV": 3.81, "magnetic_order": "ferrimagnetic"}, "notes_on_the_results": {"notes": ["The valence top is in the spin of the negative moments, and the conduction bottom in the other.", "The remaining notes are on the crystal's structure and ground state.", "The crystal's relaxation began in space group Cc with 52 atoms in the primitive cell, and ended within 0.03 Å of the higher symmetry of space group C2/c."], "on_the_method": {"known_error": "We have no test on such salts of divalent manganese, and in our tests on ten ionic halides without moments, to which it gave 4 to 6 eV, HSE06 was 1.1 to 2.6 eV narrower than the measured band gap."}}, "run_times": {"this_property": ["HSE06 single point with band energies (52 atoms, 15 k-points, bands at 5 k-points, spin-polarised): 3.1 min on 32 vCPUs (Intel Xeon)."]}}